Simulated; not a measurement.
{"subject": "Diffusion of one Cu adatom on two layers of pseudomorphic Co on Cu(100)", "series": ["Adatoms on two layers of pseudomorphic Co on Cu(100), in which the adatom changes", "Cu adatoms on Cu(100), with a pseudomorphic cap beneath them, in which the cap changes"], "substrate": "The cell has Co₃₂Cu₆₄ and one adatom, in 10.08 × 10.08 Å at 90°, and is 24.4 Å high. It was cut from the fcc crystal (a = 3.564 Å in PBEsol), with close-packed rows along x, and its lowest 32 atoms are held. The added element's arrangement is a chosen model, begun on the sites that continue the metal's own stacking, and wasn't compared with others, such as mixed, clustered or misfitted ones. In PBEsol the slab's moments of over 0.3 μB are all parallel. The clean slab was relaxed in each semilocal method, also from one random shake, which found nothing lower by over 0.02 eV. No other reconstruction was tried, whatever the real face does.", "method": {"PBEsol": "Plane-wave PAW in the DFT code, with a cutoff of 420 eV (the middle of a smooth one), 3 × 3 k-points centred on Γ, Gaussian smearing of 0.15 eV extrapolated to zero, and a dipole correction. Spin is collinear, with a free moment. Each site and saddle is converged to 0.03 eV/Å on DFT's own forces, and each saddle's DFT curvature along its path is negative or nearly zero, unless a doubt says otherwise. Forces had an SCF tolerance of 1e-6 eV an atom, which is looser than the default. Each energy had the default, and the program's search for lower electronic states. In a magnetic slab that search keeps the order of the slab's moments.", "r²SCAN+rVV10": "Converged in the same way at its own lattice constant (-0.1%), with a cutoff of 510 eV. Its points began at PBEsol's, and it had no search of its own for other sites or paths.", "RPBE": "Converged in the same way at its own lattice constant (+3.1%), with a cutoff of 420 eV. Its points began at PBEsol's, and it had no search of its own for other sites or paths.", "search": "The learned potential PET-OMat-S v1.0.0, corrected to this case's 17 PBEsol points, proposed the structures. From 5 unlike places it found 1 site and traced 1 path between sites, and 2 exchanges with one surface atom, of which DFT followed the lowest if it came within about 0.6 eV of the hops. Every energy here is DFT's, but which sites a saddle joins, and the stability of each point in other directions, rest on that corrected potential.", "left_out": "The energies have no zero-point or thermal part, and no spin–orbit coupling. The cell is neutral, and the surface has no defects but those named."}, "known_errors": ["No measurement on a strained, capped, alloyed or partly covered metal was compared. Against 87 measured barriers on flat faces, mostly of metals, r²SCAN+rVV10's median error is 26% (0.08 eV), more often too high than too low, which misses our mark of 20%. Between cases that share an adatom or a substrate and differ by over 0.1 eV, it has the right order in 169 of 186 pairs, with a mean error of 47% of the mean difference. The measurements have errors too, and those of different laboratories sometimes differ severalfold. On the 67 that all three have, the median errors are 25% in r²SCAN+rVV10, 26% in PBEsol and 19% in RPBE.", "Against 26 measured adsorption energies of metal atoms, nearly all on metals, r²SCAN+rVV10's median error is 26% (0.53 eV; always guessing the measured median gives 15%), and it binds too strongly in 21. That misses our mark of 10%.", "A harder search from other starts, begun on another potential, was made for 24 random cases of this sort. It changed none of 31 barriers by over 0.03 eV, and 2 more had a value in only one of the searches. Rearranged structures are only met by chance, and it met one over 0.1 eV below the usual search's lowest in 1 of those cases. In one its lowest site was 1.6 eV (20%) higher.", "In 15 random cases on flat metals, two more layers with a finer k-mesh and more vacuum changed barriers by a mean of 0.01 eV (2% of their mean size) and at most 0.03 eV, and adsorption energies by a mean of 0.04 eV (1% or less of their mean size) and at most 0.14 eV. In 1 case the larger cell gave no barrier. In one more the two cells' lowest sites were unlike structures, 2.8 eV apart.", "In 11 random cases on flat metals, a wider cell changed barriers by a mean of 0.01 eV (3% of their mean size) and at most 0.07 eV, and adsorption energies by a mean of 0.04 eV (1% of their mean size) and at most 0.11 eV. In one more the two cells' lowest sites were unlike structures, 1.1 eV apart."], "meanings": "An adsorption energy is from the clean slab and the free atom, and is negative where the atom binds. A barrier for hopping is the highest saddle on the lowest route that was found from the adatom's lowest site to a copy of it, less that site's energy. A structure counts as rearranged, and not as a site, if an atom of the slab has left its place, or if the adatom lies over 2 Å below where it would touch the slab from above (by covalent radii). In an exchange the adatom takes a surface atom's place, and that atom becomes the adatom. Its barrier also counts from the lowest site.", "energies_eV": {"barrier for hopping, in the easiest direction": {"PBEsol": 0.504, "r²SCAN+rVV10": 0.514, "RPBE": 0.406}, "barrier for exchange with a surface atom": {"PBEsol": 1.022, "r²SCAN+rVV10": 1.32, "RPBE": 0.978}, "adsorption energy": {"PBEsol": -3.593, "r²SCAN+rVV10": -3.431, "RPBE": -2.693}}, "agreement_between_methods": ["The barrier for hopping spans 0.108 eV among these 3 methods, or 23% of their mean size.", "The adsorption energy spans 0.900 eV among these 3 methods, or 28% of their mean size.", "Of the easiest hop and exchange, the easiest hop is lower in PBEsol, r²SCAN+rVV10 and RPBE.", "They agree on the sign of each energy that more than one of them gives."], "rates_per_second": {"about": "At 25, 100, 250 and 400 °C, for crossing one copy of that saddle from the site that its barrier counts from, by transition-state theory with no tunnelling or recrossing. Every method takes PBEsol's prefactors, which treat the adatom alone, on a held slab, as a quantum harmonic oscillator. The prefactors haven't been checked against measurements, and an error of 0.1 eV in a barrier changes a rate 49-fold at 25 °C and 5.6-fold at 400 °C.", "hopping, in the easiest direction": {"prefactor": "3.1e12, 3.1e12, 3.1e12, 3.1e12 (from vibrations of 3.4, 3.4 and 5.1 THz at the site, and 3.3 and 5.8 THz across the saddle)", "PBEsol": "9.4e3, 4.8e5, 4.3e7, 5.2e8", "r²SCAN+rVV10": "6.4e3, 3.5e5, 3.5e7, 4.4e8", "RPBE": "4.3e5, 1.0e7, 3.8e8, 2.8e9", "fastest_over_slowest": "67, 29, 11, 6.4"}, "exchange with a surface atom": {"prefactor": "3.1e12, 3.1e12, 3.1e12, 3.1e12 (assumed to be that for hopping in the easiest direction, so these rates may be tenfold off or more)", "PBEsol": "1.7e-5, 4.9e-2, 4.4e2, 6.9e4", "r²SCAN+rVV10": "1.5e-10, 4.6e-6, 6.0e-1, 4.1e2", "RPBE": "9.2e-5, 1.9e-1, 1.2e3, 1.5e5", "fastest_over_slowest": "6.0e5, 4.2e4, 2.0e3, 3.6e2"}}, "routes_in_PBEsol": {"barrier for hopping, in the easiest direction": "Routes of this height span the whole plane. On the corrected potential one of them has 1 move, of 2.5 Å, and advances by (0.0, 2.5) Å.", "barrier for exchange with a surface atom": "On the corrected potential the Co atom that is pushed out ends 3.7 Å from where the adatom was."}, "sites_and_saddles_in_PBEsol": {"lowest site": {"place": "a fourfold hollow", "nearest_neighbours_A": "2 Co at 2.41, 2 Co at 2.42", "height_over_the_clean_slab's_outermost_atom_A": 1.63, "most_displaced_atom_of_the_slab": "Co, by 0.02 Å", "adatom's_Bader_charge_e": -0.08, "adatom's_Hirshfeld_moment_muB_along_the_top_layer's": 0.08, "change_in_the_work_function_eV": -0.12, "atoms_around_the_adatom_A": "Cu 0.00 0.00 0.00; Co -1.26 1.27 -1.61; Co -1.26 -1.27 -1.61; Co 1.28 1.27 -1.61; Co 1.28 -1.27 -1.61; Co 0.01 0.00 -3.15; Co -2.50 0.00 -3.17; Co 0.01 2.51 -3.16; Co 0.01 -2.52 -3.16; Co 2.52 0.00 -3.16"}, "saddle of the hop": {"energy_over_the_lowest_site_eV": 0.504, "place": "a bridge", "nearest_neighbours_A": "2 Co at 2.29", "height_over_the_clean_slab's_outermost_atom_A": 1.82, "most_displaced_atom_of_the_slab": "Co, by 0.08 Å", "adatom's_Bader_charge_e": -0.04, "adatom's_Hirshfeld_moment_muB_along_the_top_layer's": 0.09, "change_in_the_work_function_eV": -0.22, "adatom's_rough_share_of_the_motion_along_the_path": 0.96, "atoms_around_the_adatom_A": "Cu 0.00 0.00 0.00; Co 0.00 1.29 -1.90; Co 0.00 -1.29 -1.90; Co -2.48 1.25 -1.79; Co 2.48 1.25 -1.79; Co -2.48 -1.25 -1.79; Co 2.48 -1.25 -1.79; Co -1.28 0.00 -3.38; Co 1.28 0.00 -3.38; Co 0.00 3.76 -1.84; Co 0.00 -3.77 -1.84"}, "saddle of the exchange": {"energy_over_the_lowest_site_eV": 1.022, "nearest_neighbours_A": "1 Co at 2.25, 2 Co at 2.28, 1 Co at 2.44, 1 Co at 2.67", "height_over_the_clean_slab's_outermost_atom_A": 0.8, "most_displaced_atom_of_the_slab": "Co, by 1.47 Å, with its neighbours 2 Co at 2.19, 1 Cu at 2.25, 1 Co at 2.28, 1 Co at 2.38 Å", "adatom's_Bader_charge_e": -0.12, "adatom's_Hirshfeld_moment_muB_along_the_top_layer's": 0.12, "change_in_the_work_function_eV": 0.16, "adatom's_rough_share_of_the_motion_along_the_path": 0.45, "atoms_around_the_adatom_A": "Cu 0.00 0.00 0.00; Co -1.59 -1.59 -0.09; Co 2.01 -0.72 -0.80; Co -0.72 2.01 -0.80; Co 0.58 0.58 -2.30; Co 1.81 1.81 -0.75; Co -1.86 0.46 -2.16; Co 0.46 -1.86 -2.16; Co -0.57 -3.43 -0.71; Co -3.43 -0.57 -0.71; Co -1.96 -1.96 -2.31; Co -3.20 1.84 -0.81; Co 1.84 -3.20 -0.81; Co 0.60 3.11 -2.35; Co 3.11 0.60 -2.35; Cu -0.69 -0.69 -4.09"}, "end of the exchange": {"nearest_neighbours_A": "1 Co at 2.39, 1 Co at 2.43, 2 Co at 2.48, 1 Co at 2.51, 2 Co at 2.53, 2 Co at 2.57", "height_over_the_clean_slab's_outermost_atom_A": 0.2, "most_displaced_atom_of_the_slab": "Co, by 2.47 Å, with its neighbours 1 Co at 2.22, 2 Co at 2.30, 1 Cu at 2.39 Å", "place": "in the place of the atom that it pushed out", "adatom's_Bader_charge_e": -0.1, "adatom's_Hirshfeld_moment_muB_along_the_top_layer's": 0.1, "change_in_the_work_function_eV": -0.22, "atoms_around_the_adatom_A": "Cu 0.00 0.00 0.00; Co -1.42 -1.42 1.29; Co 1.21 1.21 -1.73; Co 1.21 -1.28 -1.74; Co -1.28 1.21 -1.74; Co -1.28 -1.28 -1.74; Co -0.03 2.52 -0.21; Co 2.52 -0.04 -0.21; Co -0.04 -2.56 -0.16; Co -2.56 -0.04 -0.16; Co 2.48 2.48 -0.21; Cu -0.03 -0.03 -3.53; Co -2.55 2.45 -0.21; Co 2.45 -2.55 -0.21; Co -2.59 -2.59 -0.20"}}, "clean_surface": {"work_function_eV": {"PBEsol": 4.62, "r²SCAN+rVV10": 4.46, "RPBE": 4.18}, "top_layer's_d_band_centre_from_the_Fermi_level_eV": {"PBEsol": {"Co": -1.38}}, "largest_Hirshfeld_moment_of_an_atom_muB": {"PBEsol": 1.8, "r²SCAN+rVV10": 1.96, "RPBE": 1.87}}, "free_atom": {"moment_muB": {"PBEsol": 1.0, "r²SCAN+rVV10": 1.0, "RPBE": 1.0}}, "run_times": ["r²SCAN+rVV10 relaxation of a bulk metal in the DFT code (1 atoms): 8 s on 8 vCPUs (AMD EPYC).", "r²SCAN+rVV10 relaxation of a clean slab (96 atoms): 683 s on 16 vCPUs (AMD EPYC).", "PBEsol relaxation of a bulk metal in the DFT code (1 atoms): 7 s on 8 vCPUs (AMD EPYC).", "PBEsol relaxation of a clean slab, 2 runs (96 atoms): 66 to 323 s each on 16 vCPUs (AMD EPYC).", "search for sites and paths on the learned potential PET-OMat-S v1.0.0 (97 atoms): 101 s on 8 vCPUs (AMD EPYC).", "PBEsol single points that steer the search in the DFT code, 3 runs (97 atoms): 245 to 261 s each on 16 vCPUs (AMD EPYC, Intel Xeon).", "search for sites and paths on the learned potential PET-OMat-S v1.0.0, corrected to the DFT points so far, 2 runs (97 atoms): 140 to 242 s each on 8 vCPUs (AMD EPYC).", "PBEsol points that settle a minimum, and its search for lower states, in the DFT code, 2 runs (97 atoms): 524 to 725 s each on 16 vCPUs (AMD EPYC).", "PBEsol points that settle a saddle, and its search for lower states, in the DFT code, 2 runs (97 atoms): 577 to 755 s each on 16 vCPUs (AMD EPYC).", "PBEsol single point of a clean slab, with the search for lower states, in the DFT code (96 atoms): 542 s on 16 vCPUs (AMD EPYC).", "PBEsol states of a free atom in the DFT code (1 atoms): 11 s on 8 vCPUs (AMD EPYC).", "PBEsol single points for the adatom's vibrations in the DFT code, 2 runs (97 atoms): 605 to 698 s each on 16 vCPUs (AMD EPYC).", "r²SCAN+rVV10 single point of a clean slab, with the search for lower states, in the DFT code (96 atoms): 1,001 s on 16 vCPUs (AMD EPYC).", "r²SCAN+rVV10 states of a free atom in the DFT code (1 atoms): 30 s on 8 vCPUs (AMD EPYC).", "r²SCAN+rVV10 points that settle a minimum, and its search for lower states, in the DFT code (97 atoms): 740 s on 32 vCPUs (AMD EPYC).", "r²SCAN+rVV10 points that settle a saddle, and its search for lower states, in the DFT code, 2 runs (97 atoms): 701 to 1,103 s each on 32 vCPUs (AMD EPYC).", "RPBE relaxation of a bulk metal in the DFT code (1 atoms): 6 s on 8 vCPUs (AMD EPYC).", "RPBE relaxation of a clean slab, 2 runs (96 atoms): 66 to 321 s each on 16 vCPUs (AMD EPYC).", "RPBE single point of a clean slab, with the search for lower states, in the DFT code (96 atoms): 498 s on 16 vCPUs (AMD EPYC).", "RPBE states of a free atom in the DFT code (1 atoms): 11 s on 8 vCPUs (AMD EPYC).", "RPBE points that settle a minimum, and its search for lower states, in the DFT code (97 atoms): 439 s on 16 vCPUs (AMD EPYC).", "RPBE points that settle a saddle, and its search for lower states, in the DFT code, 2 runs (97 atoms): 547 to 684 s each on 16 vCPUs (AMD EPYC)."]}